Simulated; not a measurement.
{"formula": "LaCo2GeB", "space_group": "I4mm", "property": "electric field gradients and quadrupole couplings", "method": {"name": "r²SCAN", "program": "dft", "known_error": "In our tests on 74 crystals, 83 quadrupole couplings of various elements lay typically 10% from the measured ones, and within 25% four times in five, though small ones can be far off."}, "notes": ["The gradients are for atoms at rest. Vzz is the tensor's principal value of largest size. A coupling is the size of eQVzz/h, for the isotope's tabulated quadrupole moment Q (Stone, IAEA, INDC(NDS)-0833, 2021).", "The remaining notes are on the crystal's structure and ground state.", "r²SCAN puts the magnetic metals Cr, Fe and Co too low in energy beside many of their compounds, so one that has been made can seem unstable, most of all where that element is among its competing phases."], "caution": "Some of these results are doubtful; see the notes after them.", "values": {"sites": {"La": {"Vzz_1e21_V_per_m2": -15.1, "asymmetry": 0.0, "isotope": "139La", "quadrupole_coupling_size_MHz": 75.3, "highest_NQR_line_MHz": 16.1}, "Co": {"Vzz_1e21_V_per_m2": -1.37, "asymmetry": 0.78, "isotope": "59Co", "quadrupole_coupling_size_MHz": 13.9, "highest_NQR_line_MHz": 2.78}, "Ge": {"Vzz_1e21_V_per_m2": -1.03, "asymmetry": 0.0, "isotope": "73Ge", "quadrupole_coupling_size_MHz": 4.89, "highest_NQR_line_MHz": 0.815}, "B": {"Vzz_1e21_V_per_m2": 1.47, "asymmetry": 0.0, "Vzz_axis": "along c", "isotope": "11B", "quadrupole_coupling_size_MHz": 1.44, "highest_NQR_line_MHz": 0.719}}}, "structure": {"cell": {"a": 3.725, "c": 11.007}, "sites": [["La", "2a", 0, 0, 0], ["Co", "4b", 0, 0.5, 0.2227], ["Ge", "2a", 0, 0, 0.3459], ["B", "2a", 0, 0, 0.6584]], "relaxed_in": "r²SCAN", "starting_structure": "a calculated one from the Open Quantum Materials Database"}, "ground_state": {"method": "r²SCAN", "program": "dft", "energy_above_hull_meV_per_atom": 81, "magnetic_order": "none"}, "notes_on_the_results": {"notes": ["By Löwdin's projections, B's p orbital along the axis of Vzz holds 0.76 electrons, and the two across it 0.93 each on average. These counts move charge from anions to cations, so they compare only between sites with like neighbours, and to about 0.03 electron. In our tests an imbalance of under 0.2 electron followed the gradient poorly.", "At La, Co and Ge, a coarser mesh of k-points may change the gradient by up to a quarter, or by 0.04 × 10²¹ V/m² where it is small."]}, "run_times": {"this_property": ["r²SCAN single point with electric field gradients (5 atoms, 6,561 k-points): 18 s on 16 vCPUs (AMD EPYC).", "r²SCAN single point with electric field gradients (5 atoms, 2,304 k-points): 26 s on 4 vCPUs (AMD EPYC).", "r²SCAN single point (5 atoms, 1,125 k-points): 22 s on 4 vCPUs (AMD EPYC).", "Together these used 8.0 vCPU-minutes."]}}